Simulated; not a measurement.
{"formula": "Sr2LaPuO6", "space_group": "P2_1/c", "property": "relaxed structure and formation energy", "method": {"name": "r²SCAN+U (U = 1 eV on Pu)", "program": "dft", "known_error": "On 18 oxides and halides of Np and Pu in our tests, each left out of the fit of its elements' energies, it missed measured formation enthalpies by 0.04 eV per atom on average, but, partly against estimated enthalpies, it put some halides 0.05 to 0.27 too low."}, "notes": ["A learned potential took the relaxation's first steps, and DFT finished it. No distortion of lower symmetry was looked for, except any that an order of spins or orbitals brings, so the crystal may be unstable against one.", "The values with spin–orbit coupling rest on a further run, with no atom moved and the spins started along c. All the others leave it out.", "The hull is built from a list of measured and predicted phases of these elements, in the same method. Most of those were relaxed by a learned potential and then loosely by DFT, which in a few left the potential's cell as it was.", "The energies of the metals with a U, and of O₂, F₂ and Cl₂, each have a shift that is fitted to measured formation enthalpies.", "The density takes Pu's mass number as 244.", "A label such as O1 counts that element's sites, in the structure's order.", "The formation energy is relative to fcc Sr (ferromagnetic in r²SCAN, unlike the real metal; the moments lower that metal by about 8 meV per Sr atom), double hcp La, Pu's fitted energy and O₂'s fitted energy.", "Our list of phases has no other structure of this formula, so none was compared.", "The moments on plutonium are the spins alone, without the orbital moment, which opposes the spin and is usually as large or larger. The real moments on plutonium, and their order, may be quite different, or they may vanish.", "Plutonium has no stable isotope, so this crystal is radioactive.", "Its gap is called direct or indirect in the zone of the magnetic cell, which is twice as large as the crystal's primitive cell and folds its bands.", "The formation energy isn't corrected for spin–orbit coupling.", "In our tests on NpO₂ and PuO₂, the gap in r²SCAN+U was 0.9 to 1.4 eV too narrow (against the measured gaps in McCleskey et al., J. Appl. Phys. 113, 013515, 2013).", "r²SCAN+U can choose the wrong magnetic order, or give one to a crystal that really has none."], "caution": "Some of these results are doubtful; see the notes after them.", "values": {"formation_energy_eV_per_atom": -3.341, "energy_above_hull_meV_per_atom": 3, "band_gap_eV": 2.05, "gap_is_direct": true, "least_direct_gap_eV": 2.05, "density_g_per_cm3": 6.71, "volume_Å3_per_atom": 16.2, "magnetic_order": "antiferromagnetic", "kind_of_order_is_decided_in_this_method": true, "net_moment_μB_per_formula_unit": 0.0, "band_gap_with_spin_orbit_eV": 2.01, "dimensions_of_bonding": 3, "is_polar": false, "nearest_neighbours_Å": {"Pu–O": 2.13, "La–O": 2.38, "Sr–O": 2.5}, "neighbours": {"Sr": "8 O at 2.50 to 3.20 Å [1 more O at 3.67 Å]", "La": "6 O (2 at 2.38, 2 at 2.41 and 2 at 2.42 Å) [LaO₆ octahedron, angles 85 to 95°]", "Pu": "6 O (2 at 2.13 and 4 at 2.16 Å) [PuO₆ octahedron]", "O1": "1 Pu at 2.16 Å, 1 La at 2.42 Å and 2 Sr at 2.50 and 2.60 Å", "O2": "1 Pu at 2.13 Å, 1 La at 2.38 Å and 3 Sr (1 at 2.52, 1 at 2.89 and 1 at 3.07 Å)", "O3": "1 Pu at 2.16 Å, 1 La at 2.41 Å and 3 Sr (1 at 2.52, 1 at 2.80 and 1 at 3.20 Å)"}, "shortest_distances_of_other_pairs_Å": {"Sr–La": 3.53, "Sr–Pu": 3.56}, "lowest_mixture_of_other_formulas": [{"formula": "La3PuO7", "space_group": "Cmcm", "share_of_atoms": 0.367, "formation_energy_eV_per_atom": -3.647, "structure_is_from": "Alexandria"}, {"formula": "Sr3PuO6", "space_group": "R-3", "share_of_atoms": 0.333, "formation_energy_eV_per_atom": -3.084, "structure_is_from": "Alexandria"}, {"formula": "Sr2PuO4", "space_group": "Pbam", "share_of_atoms": 0.233, "formation_energy_eV_per_atom": -3.325, "structure_is_by_analogy": true}, {"formula": "SrO", "space_group": "Fm-3m", "share_of_atoms": 0.067, "formation_energy_eV_per_atom": -3.05, "structure_is_from": "the Materials Project"}], "energy_above_that_mixture_meV_per_atom": 3}, "structure": {"cell": {"a": 6.025, "b": 6.22, "c": 10.533, "beta": 124.85}, "sites": [["Sr", "4e", 0.2612, 0.0487, 0.7469], ["La", "2a", 0, 0, 0], ["Pu", "2d", 0.5, 0, 0.5], ["O", "4e", 0.1527, 0.053, 0.2664], ["O", "4e", 0.2684, 0.6865, 0.0548], ["O", "4e", 0.3839, 0.217, 0.068]], "relaxed_in": "r²SCAN+U (U = 1 eV on Pu)", "before_relaxation": {"source": "a calculated one from the Alexandria database", "space_group": "P2_1/c", "cell": {"a": 6.054, "b": 6.243, "c": 10.579, "beta": 124.75}, "sites": [["Sr", "4e", 0.2606, 0.0474, 0.7473], ["La", "2a", 0, 0, 0], ["Pu", "2d", 0.5, 0, 0.5], ["O", "4e", 0.1548, 0.0508, 0.2659], ["O", "4e", 0.2686, 0.6863, 0.0535], ["O", "4e", 0.381, 0.2165, 0.0664]]}}, "notes_on_the_results": {"notes": ["Through its 8 O, Sr shares faces with 1 La and 1 Pu, edges with 4 Sr, 2 La and 2 Pu, and corners with 6 Sr, 1 La and 1 Pu. Through its 6 O, La shares faces with 2 Sr, edges with 4 Sr, and corners with 2 Sr and 6 Pu. Through its 6 O, Pu shares faces with 2 Sr, edges with 4 Sr, and corners with 2 Sr and 6 La.", "Occupations of the f shells' natural orbitals, out of 1 for each spin, with U = 1 eV on Pu: Pu, majority 0.99 × 3, 0.32, 0.31 × 2, 0.01 and minority 0.21, 0.20 × 2, 0.07 × 3, 0.00. These 5f orbitals are found without spin–orbit coupling, which would mix them, so the real states are combinations of them.", "The electrons with a U may settle in several states, and this is the lowest that a search found in this cell."]}, "run_times": {"relaxation_and_ground_state": ["The learned potential PET-OMat, first guess at the structure, which DFT may not use (20 atoms): 10 s on 4 vCPUs (Intel Xeon).", "r²SCAN+U single point, 6 runs (20 atoms): from 20 s (24 k-points, light settings) to 3.7 min (36 k-points, spin-polarised) on 4 vCPUs (Intel Xeon), summing to 8.6 min.", "r²SCAN+U single point, 12 runs (spin-polarised): from 11 s (20 atoms, 24 k-points, light settings) to 2.0 min (40 atoms, 54 k-points) on 16 vCPUs (Intel Xeon), summing to 10 min.", "r²SCAN+U search for the lowest filling of the orbitals (20 atoms, 8 k-points, spin-polarised, light settings): 3.3 min on 4 vCPUs (Intel Xeon).", "r²SCAN+U search for the lowest filling of the orbitals (40 atoms, 9 k-points, spin-polarised, light settings): 28 s on 16 vCPUs (Intel Xeon).", "r²SCAN+U relaxation (20 atoms, 36 k-points, spin-polarised, 7 steps): 2.8 min on 16 vCPUs (Intel Xeon).", "r²SCAN+U single point with band energies, 3 runs (40 atoms, spin-polarised): from 65 s (12 k-points, bands at 12 k-points) to 6.2 min (54 k-points, bands at 56 k-points) on 16 vCPUs (Intel Xeon), summing to 9.0 min.", "r²SCAN+U+SOC single point with band energies (40 atoms, 12 k-points, bands at 12 k-points): 11 min on 16 vCPUs (Intel Xeon).", "Together these used 9.7 vCPU-hours."]}}